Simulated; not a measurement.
{"formula": "ZnZr2Se4", "space_group": "Fd-3m", "property": "electric field gradients and quadrupole couplings", "method": {"name": "r²SCAN", "program": "dft", "known_error": "In our tests on 74 crystals, 83 quadrupole couplings of various elements lay typically 10% from the measured ones, and within 25% four times in five, though small ones can be far off."}, "notes": ["The gradients are for atoms at rest. Vzz is the tensor's principal value of largest size. A coupling is the size of eQVzz/h, for the isotope's tabulated quadrupole moment Q (Stone, IAEA, INDC(NDS)-0833, 2021)."], "caution": "Some of these results are doubtful; see the notes after them.", "structure": {"origin_choice": 2, "cell": {"a": 10.991}, "sites": [["Zn", "8a", 0.125, 0.125, 0.125], ["Zr", "16d", 0.5, 0.5, 0.5], ["Se", "32e", 0.2523, 0.2523, 0.2523]], "relaxed_in": "r²SCAN", "starting_structure": "a calculated one from the Alexandria database"}, "values": {"sites": {"Zn": {"Vzz_1e21_V_per_m2": 0.0}, "Zr": {"Vzz_1e21_V_per_m2": 2.33, "asymmetry": 0.0, "Vzz_axis": "along ⟨111⟩", "isotope": "91Zr", "quadrupole_coupling_size_MHz": 9.91, "highest_NQR_line_MHz": 2.97}, "Se": {"Vzz_1e21_V_per_m2": 9.39, "asymmetry": 0.0}}}, "ground_state": {"method": "r²SCAN", "program": "dft", "energy_above_hull_meV_per_atom": 70, "magnetic_order": "none"}, "notes_on_the_results": {"notes": ["Among the atoms of Zr, Vzz lies along 4 different directions.", "At Se, a coarser mesh of k-points may change the gradient by up to a quarter, or by 0.04 × 10²¹ V/m² where it is small."]}, "run_times": {"this_property": ["r²SCAN single point with electric field gradients, 2 runs (14 atoms): 25 s (7×7×7 k-mesh) and 42 s (8×8×8 k-mesh) on 4 vCPUs (Intel Xeon)."]}}